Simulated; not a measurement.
{"formula": "C12H10N2O", "space_group": "Pc", "property": "Bader charges", "method": {"name": "r²SCAN+rVV10, with Bader's analysis of the density", "program": "our DFT code", "known_error": "In our tests on over 100 crystals, our DFT code's and VASP's mean charges of an element differed by 0.01 e in the median, and by about 0.3 e at most, in perchlorates, where our DFT code's match a calculation with all the electrons."}, "notes": ["Sites are numbered by element in the order of the structure's list, and are given only where an element's atoms differ by 0.05 e or more.", "A Bader charge is not an oxidation state: in a salt it's usually smaller, and in an alloy it also counts how the atoms share the space.", "Our own script averages the atoms' charges, and gives any maximum of the density on a bond between two like atoms of a non-metal or metalloid to those atoms.", "The remaining notes are on the crystal's structure and ground state.", "In a crystal of molecules, the gap in r²SCAN+rVV10 was typically 35 to 45% narrower than by G₀W₀ in our tests."], "structure": {"cell": {"a": 5.532, "b": 6.179, "c": 14.046, "beta": 106.81}, "sites": [["C", "2a", 0, 0.012, 0], ["C", "2a", 0.0102, 0.1306, 0.2566], ["C", "2a", 0.0751, 0.3524, 0.9336], ["C", "2a", 0.103, 0.1764, 0.5665], ["C", "2a", 0.1683, 0.1729, 0.9917], ["C", "2a", 0.1969, 0.4551, 0.2122], ["C", "2a", 0.2184, 0.2636, 0.2661], ["C", "2a", 0.6673, 0.1874, 0.8938], ["C", "2a", 0.751, 0.3851, 0.1415], ["C", "2a", 0.7758, 0.1927, 0.1941], ["C", "2a", 0.8191, 0.3601, 0.8833], ["C", "2a", 0.9618, 0.4842, 0.6488], ["H", "2a", 0.0291, -0.0209, 0.2969], ["H", "2a", 0.1988, 0.4841, 0.9271], ["H", "2a", 0.3663, 0.1522, 0.0303], ["H", "2a", 0.3592, 0.4439, 0.7175], ["H", "2a", 0.4008, 0.2179, 0.3159], ["H", "2a", 0.4674, 0.1863, 0.8537], ["H", "2a", 0.5689, 0.4383, 0.0945], ["H", "2a", 0.6128, 0.089, 0.1858], ["H", "2a", 0.7399, 0.4967, 0.8362], ["H", "2a", 0.7434, 0.2482, 0.5588], ["O", "2a", 0.3318, 0.2122, 0.5951], ["N", "2a", 0.7531, 0.0172, 0.9523], ["N", "2a", 0.9246, 0.2965, 0.5907]], "relaxed_in": "r²SCAN+rVV10", "starting_structure": "a measured one from the Crystallography Open Database"}, "values": {"mean_charges_e": {"C": 0.23, "H": 0.11, "O": -1.24, "N": -1.32}, "charges_of_unlike_sites_e": {"C1": 0.56, "C2": -0.04, "C3": -0.03, "C4": 1.53, "C5": -0.02, "C6": -0.03, "C7": -0.05, "C8": 0.56, "C9": -0.03, "C10": -0.05, "C11": -0.04, "C12": 0.38, "H1": 0.05, "H2": 0.08, "H3": 0.1, "H4": 0.09, "H5": 0.06, "H6": 0.06, "H7": 0.07, "H8": 0.08, "H9": 0.08, "H10": 0.48}, "mean_basin_volumes_Å3": {"C": 10.1, "H": 5.8, "O": 18.3, "N": 14.9}}, "ground_state": {"method": "r²SCAN+rVV10", "program": "our DFT code", "energy_above_hull_meV_per_atom": 187, "magnetic_order": "none"}, "notes_on_the_results": {"notes": ["The remaining notes are on the crystal's structure and ground state.", "Its volume ends 8% smaller than in the measured structure from which it began. The calculation leaves out thermal and zero-point expansion."]}, "run_times": {"this_property": ["Our DFT code, r²SCAN+rVV10 single point with Bader charges (50 atoms, 80 k-points): 30 s on 16 vCPUs (AMD EPYC)."]}}